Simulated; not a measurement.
{"formula": "LiTi2O4", "space_group": "C2/m", "property": "orbital make-up of the electronic states", "method": {"name": "r²SCAN+U (U = 1.4 eV on Ti), with Löwdin's projections of the states", "program": "our DFT code", "known_error": "In our tests on eleven compounds of Cr to Ni, VASP's U, which acts on other orbitals than our DFT code's, gave the d states 1 to 9 points more of the valence edge, in one made the lowest empty state another band's, and moved the d states' centre up by up to 0.4 eV and the anion's p down by up to 0.6 in the five where those were compared, while another choice of orbitals often changes a share by 10 to 60% of itself."}, "notes": ["Our DFT code projects the states on free atoms' orbitals, made orthogonal by Löwdin's method, and our own script averages over energy, so counts and shares are approximate.", "A shell's centre is the mean energy of the middle 80% of its filled states, over all its element's atoms, and its marks are the means around their 10% and 90% points. Its count includes its share of the bonds, so a formally empty shell has one too.", "What a shell has below the lowest energy that is counted, as in the 2s bands of N, O and F, is left out, so its count can be short.", "Energies are from the valence-band top, and states are counted down to −12 eV. A shell may have gaps between its marks, so its centre is a mean and needn't be a level. Weight in a distant band can pull a mark far out, and the centre too.", "The U lowers the filled states of the shell that it acts on and raises the empty ones, so these figures depend on its size.", "The shares of the highest filled and the lowest empty state are means over any states that are degenerate with them. Those within 0.3 eV can differ, since a flatter band nearby can outweigh that state.", "The rest of the states lies in shells that aren't named, such as most elements' outer s, or in no orbital, as between the atoms. Most metals' empty p shells aren't projected on, so their neighbours' counts and shares take in part of that weight.", "The remaining notes are on the crystal's structure and ground state.", "r²SCAN+U can choose the wrong magnetic order, or give one to a crystal that really has none.", "A U can give moments to a compound with one d electron that really has none, as it does the metal SrVO₃, and VO₂, whose ions really pair."], "caution": "The crystal's structure or ground state is in some doubt; see the notes after the results.", "structure": {"cell": {"a": 12.029, "b": 4.004, "c": 6.531, "beta": 106.14}, "sites": [["Li", "4i", 0.0609, 0, 0.3549], ["Ti", "4i", 0.2877, 0, 0.7138], ["Ti", "4i", 0.3912, 0, 0.2906], ["O", "4i", 0.1118, 0, 0.6736], ["O", "4i", 0.234, 0, 0.3528], ["O", "4i", 0.352, 0, 1.004], ["O", "4i", 0.4423, 0, 0.6419]], "relaxed_in": "r²SCAN+U (U = 1.4 eV on Ti)", "starting_structure": "a calculated one from the Materials Project"}, "values": {"filled_shells": {"Ti 3d": {"electrons_per_atom": 2.1, "centre_eV": -4.85, "lower_mark_eV": -7.0, "upper_mark_eV": -0.3}, "O 2p": {"electrons_per_atom": 5.0, "centre_eV": -5.13, "lower_mark_eV": -6.9, "upper_mark_eV": -3.5}}, "shares_within_0.3_eV_of_the_valence_band_top_percent": {"Ti 3d": 82, "O 2p": 16, "the rest": 2}, "shares_within_0.3_eV_of_the_conduction_band_bottom_percent": {"Ti 3d": 90, "O 2p": 8, "the rest": 2}, "shares_of_the_highest_filled_state_percent": {"Ti 3d": 79, "O 2p": 20, "the rest": 1}, "shares_of_the_lowest_empty_state_percent": {"Ti 3d": 93, "O 2p": 6, "the rest": 2}}, "ground_state": {"method": "r²SCAN+U", "program": "our DFT code", "energy_above_hull_meV_per_atom": 39, "magnetic_order": "antiferromagnetic"}, "notes_on_the_results": {"notes": ["The remaining notes are on the crystal's structure and ground state.", "Another structure of this formula, one from the Materials Project in space group Imma, lies 39 meV per atom below the crystal."]}, "run_times": {"this_property": ["Our DFT code, r²SCAN+U single point with density of states (28 atoms, 5×5×5 k-mesh, 720-point k-mesh for the density of states, spin-polarised): 2.6 min on 16 vCPUs (AMD EPYC)."]}}